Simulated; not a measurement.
{"formula": "AgAlSnS4", "space_group": "Imma", "property": "refractive index and optical absorption", "method": {"name": "r²SCAN by independent particles, moved to HSE06's gap, without excitons, local fields, phonons or spin–orbit coupling", "program": "dft", "known_error": "In our tests on 54 crystals with direct gaps over 1.2 eV, it missed the refractive index measured below the gap by 3% on average, while Abbe numbers were about a quarter too high, and absorption near the edge was often only half the measured."}, "notes": ["The onsets share the error of HSE06's gap. In our tests on 80 compounds of Cu or Ag, HSE06 missed the measured gap by 0.35 eV on average, and was usually too narrow.", "The remaining notes are on the crystal's structure and ground state.", "r²SCAN puts Cu's and Ag's filled d levels too high, so such a compound's gap is typically 0.6 to 1.1 eV too narrow, and can close."], "caution": "Some of these results are doubtful; see the notes after them.", "structure": {"cell": {"a": 7.29, "b": 7.561, "c": 10.482}, "sites": [["Ag", "4e", 0, 0.25, 0.6427], ["Al", "4c", 0.25, 0.25, 0.25], ["Sn", "4a", 0, 0, 0], ["S", "8h", 0, 0.0339, 0.243], ["S", "8i", 0.24, 0.25, 0.015]], "relaxed_in": "r²SCAN", "starting_structure": "a calculated one from the Alexandria database"}, "values": {"refractive_index_at_long_wavelengths": 2.64, "electronic_permittivity": 6.98, "refractive_index_at_589_nm": 2.82, "refractive_index_at_589_nm_by_polarisation": {"along a": 2.75, "along b": 2.88, "along c": 2.83}, "birefringence_at_long_wavelengths": 0.039, "birefringence_at_589_nm": 0.13, "abbe_number": null, "onset_of_direct_absorption_at_1_per_μm_eV": 1.5, "onset_above_band_gap_eV": 0.09, "onset_of_direct_absorption_at_10_per_μm_eV": 3.57, "direct_absorption_at_589_nm_per_μm": 3.8, "efficiency_of_an_ideal_solar_cell_0.5_μm_thick_by_direct_absorption_percent": 28.9}, "ground_state": {"method": "r²SCAN", "program": "dft", "energy_above_hull_meV_per_atom": 17, "magnetic_order": "none"}, "notes_on_the_results": {"notes": ["Every transition is moved up by 0.55 eV, which makes the least direct gap 1.46 eV, as in HSE06. The band gap in HSE06 is 1.41 eV, and without phonons nothing is absorbed between the two.", "The transition across r²SCAN's least direct gap, at Γ, is allowed: its Kane energy 2|p|²/m is 2.13 eV, as a mean over polarisations (3.4 along a, 0.00 along b and 3.0 along c). That is summed over the 2 transitions within about 0.03 eV of the lowest.", "Some polarisation reaches 1 per μm at 1.48 eV, and at 1.72 eV all of them do, a spread of 0.25 eV. By axis, it is first reached at 1.48 eV along a, 1.72 eV along b and 1.48 eV along c.", "Up to 8 eV, the mean ε₂, smoothed, has peaks of 1.9 at 2.7 eV and 12 at 6.6 eV.", "Light of 589 nm lies above the direct gap, so the index there is the real part of a complex one, which we haven't tested and which can change fast with the wavelength. The mean index rises by 0.0603 from 656 to 486 nm, for an Abbe number of 30.2, which doesn't count, since the crystal absorbs at or near those wavelengths.", "Sunlight (AM1.5G) offers 32.5 mA/cm² above the band gap of 1.41 eV, of which a film 500 nm thick on a mirror, with no reflection at its front, absorbs 28.3 by direct transitions. With only the radiative loss of a perfect absorber with that gap, a film's efficiency would be 28.9%."]}, "run_times": {"this_property": ["HSE06 single point with band energies (14 atoms, 4×4×4 k-mesh, bands at 4 k-points): 37 s on 16 vCPUs (AMD EPYC).", "r²SCAN single point with independent-particle optics, 2 runs (14 atoms, 5×5×5 k-mesh): 31 s (1 k-point for the optics, 21 empty bands) and 6.7 min (56 empty bands) on 4 vCPUs (AMD EPYC).", "Together these used 39 vCPU-minutes."]}}